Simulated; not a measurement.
{"formula": "Ag2CuRhO4", "space_group": "P2/m", "property": "relaxed structure and formation energy", "method": {"name": "r²SCAN+U (U = 3 eV on Cu)", "program": "dft", "known_error": "On oxides, oxysalts and halides of mono- and divalent Cu in our tests, each left out of the fit of its elements' energies, it missed measured formation enthalpies by 0.02 eV per atom on average. Its competing phases and elements may have used any of our builds. Put on one zero, their energies agreed within 0.13 meV per atom in nine of ten, but about one magnetic run in fifty ended in another state."}, "notes": ["A learned potential took the relaxation's first steps, and DFT finished it. No distortion of lower symmetry was looked for, except any that an order of spins or orbitals brings, so the crystal may be unstable against one.", "The hull is built from a list of measured and predicted phases of these elements, in the same method. Most of those were relaxed by a learned potential and then loosely by DFT, which in a few left the potential's cell as it was.", "The energies of the metals with a U, and of O₂, F₂ and Cl₂, each have a shift that is fitted to measured formation enthalpies.", "The states at the Fermi level are averaged over about 0.1 eV.", "A label such as Ag1 counts that element's sites, in the structure's order.", "The formation energy is relative to fcc Ag, Cu's fitted energy, fcc Rh and O₂'s fitted energy.", "Our list of phases has no other structure of this formula, so none was compared.", "The calculation leaves out spin–orbit coupling, which is strong on Rh, and can change or remove the moments, and with them the order and any gap.", "r²SCAN+U can choose the wrong magnetic order, or give one to a crystal that really has none."], "caution": "Some of these results are doubtful; see the notes after them.", "structure": {"cell": {"a": 5.439, "b": 2.992, "c": 6.519, "beta": 108.62}, "sites": [["Ag", "1a", 0, 0, 0], ["Ag", "1e", 0.5, 0.5, 0], ["Cu", "1f", 0, 0.5, 0.5], ["Rh", "1g", 0.5, 0, 0.5], ["O", "2m", 0.1135, 0, 0.349], ["O", "2n", 0.4485, 0.5, 0.6784]], "relaxed_in": "r²SCAN+U (U = 3 eV on Cu)", "before_relaxation": {"source": "a calculated one, made by putting other elements into a structure from the Materials Project or the Crystallography Open Database and relaxing it with the learned potential PET-OMat", "space_group": "P2/m", "cell": {"a": 5.392, "b": 3.047, "c": 6.49, "beta": 106.31}, "sites": [["Ag", "1a", 0, 0, 0], ["Ag", "1e", 0.5, 0.5, 0], ["Cu", "1f", 0, 0.5, 0.5], ["Rh", "1g", 0.5, 0, 0.5], ["O", "2m", 0.1181, 0, 0.3442], ["O", "2n", 0.4094, 0.5, 0.6686]]}}, "values": {"formation_energy_eV_per_atom": -0.674, "energy_above_hull_meV_per_atom": 0, "band_gap_eV": 0.0, "states_at_fermi_level_per_eV_per_atom": 0.35, "unenhanced_sommerfeld_coefficient_mJ_per_K2_per_mol_of_atoms": 0.82, "density_g_per_cm3": 7.37, "volume_Å3_per_atom": 12.57, "magnetic_order": "ferrimagnetic", "kind_of_order_is_decided_in_this_method": false, "net_moment_μB_per_formula_unit": 0.0, "dimensions_of_bonding": 3, "is_polar": false, "nearest_neighbours_Å": {"Rh–O": 1.97, "Cu–O": 1.99, "Ag–O": 2.02}, "neighbours": {"Ag1": "2 O at 2.16 Å (180° apart) and 6 Ag (2 at 2.99 and 4 at 3.10 Å)", "Ag2": "2 O at 2.02 Å (180° apart) and 6 Ag (2 at 2.99 and 4 at 3.10 Å)", "Cu": "6 O (4 at 1.99 and 2 at 2.34 Å) [CuO₆ octahedron, uneven bonds, angles 79 to 101°]", "Rh": "6 O (4 at 1.97 and 2 at 2.02 Å) [RhO₆ octahedron, angles 81 to 99°]", "O1": "2 Cu at 1.99 Å, 1 Rh at 2.02 Å and 1 Ag at 2.16 Å", "O2": "2 Rh at 1.97 Å, 1 Ag at 2.02 Å and 1 Cu at 2.34 Å"}, "shortest_distances_of_other_pairs_Å": {"Cu–Cu": 2.99, "Rh–Rh": 2.99, "Cu–Rh": 3.1, "Ag–Cu": 3.52, "Ag–Rh": 3.52}, "lowest_mixture_of_other_formulas": [{"formula": "Ag2O", "space_group": "Pn-3m", "share_of_atoms": 0.375, "formation_energy_eV_per_atom": -0.197, "structure_is_from": "the Materials Project"}, {"formula": "RhO2", "space_group": "P4_2/mnm", "share_of_atoms": 0.375, "formation_energy_eV_per_atom": -1.055, "structure_is_from": "the Materials Project"}, {"formula": "CuO", "space_group": "C2/c", "share_of_atoms": 0.25, "formation_energy_eV_per_atom": -0.813, "structure_is_from": "the Materials Project"}], "energy_above_that_mixture_meV_per_atom": -1}, "notes_on_the_results": {"notes": ["Through its 6 O, Cu shares edges with 2 Cu and 4 Rh. Through its 6 O, Rh shares edges with 4 Cu and 2 Rh. That count leaves out Ag.", "The magnetic order is undecided, since the lowest states are too close to rank with confidence.", "Occupations of the d shells' natural orbitals, out of 1 for each spin, with U = 3 eV on Cu: Cu, majority 1.00 × 3, 0.98, 0.97 and minority 1.00 × 3, 0.99, 0.38.", "The electrons with a U may settle in several states, and this is the lowest that a search found in this cell.", "The crystal comes out as a metal with its U, which suits insulators: a U favours moments, and an order of charges or orbitals that would open a gap can be missed."]}, "run_times": {"relaxation_and_ground_state": ["r²SCAN+U single point, 17 runs (8 atoms): from 8 s (48 k-points, spin-polarised, light settings) to 22 s (288 k-points, spin-polarised, light settings) on 4 vCPUs (AMD EPYC), summing to 4.8 min.", "r²SCAN+U single point, 11 runs (spin-polarised): from 14 s (16 atoms, 140 k-points, light settings) to 3.1 min (32 atoms, 288 k-points) on 16 vCPUs (AMD EPYC), summing to 8.4 min.", "r²SCAN+U search for the lowest filling of the orbitals, 2 runs (8 atoms, 30 k-points, spin-polarised, light settings): 9 to 24 s each on 4 vCPUs (AMD EPYC).", "r²SCAN+U relaxation, 4 runs (spin-polarised): from 22 s (8 atoms, 378 k-points, 6 steps) to 3.7 min (32 atoms, 288 k-points, 6 steps) on 16 vCPUs (AMD EPYC), summing to 7.2 min.", "r²SCAN+U single point with band energies, 3 runs (8 atoms, 1,152 k-points, spin-polarised): from 20 s (bands at 45 k-points) to 30 s (bands at 598 k-points) on 16 vCPUs (AMD EPYC), summing to 73 s.", "Together these used 4.9 vCPU-hours."]}}